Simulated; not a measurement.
{"formula": "Rb2UPuO6", "space_group": "Fm-3m", "property": "orbital make-up of the electronic states", "method": {"name": "r²SCAN+U (U = 1 eV on uranium and 1 eV on Pu), with Löwdin's projections of the states", "program": "dft", "known_error": "We haven't tested it with a U on an f shell, and without a U another choice of orbitals often changes a share by 10 to 60% of itself, and typically moves a centre by 0.1 eV, or by 0.3 for an early metal's d and 0.7 for a metal's p."}, "notes": ["The DFT code projects the states on free atoms' orbitals, made orthogonal by Löwdin's method, and our own script averages over energy, so counts and shares are approximate.", "A shell's centre is the mean energy of the middle 80% of its filled states, over all its element's atoms, and its marks are the means around their 10% and 90% points. Its count includes its share of the bonds, so a formally empty shell has one too.", "What a shell has below the lowest energy that is counted, as in the 2s bands of N, O and F, is left out, so its count can be short.", "Energies are from the valence-band top, and states are counted down to −12 eV, or −17 for Rb 4p. A shell may have gaps between its marks, so its centre is a mean and needn't be a level. Weight in a distant band can pull a mark far out, and the centre too.", "The U lowers the filled states of the shell that it acts on and raises the empty ones, so these figures depend on its size.", "In reality the 5f states of U and Pu are much changed by spin–orbit coupling and by correlation, which are left out, so their figures are only a rough guide.", "The shares of the highest filled and the lowest empty state are means over any states that are degenerate with them. Those within 0.3 eV can differ, since a flatter band nearby can outweigh that state.", "The rest of the states lies in shells that aren't named, such as most elements' outer s, or in no orbital, as between the atoms. Most metals' empty p shells aren't projected on, so their neighbours' counts and shares take in part of that weight.", "The d shells of U and Pu are wide enough to take in part of the neighbours' states, so their weight in the filled states can be too high.", "These states are calculated without spin–orbit coupling, which would split Rb 4p.", "The remaining notes are on the crystal's structure and ground state.", "In our tests on UO₂, CeO₂ and CeF₃, the gap in r²SCAN+U was about 1 to 3 eV too narrow (against the measured gaps in Chen and Kaltsoyannis, J. Phys. Chem. C 126, 11426, 2022; Lukens et al., Chemical Science, 2023; and Itoh et al., Journal of Luminescence, 2009).", "With spin–orbit coupling a gap in r²SCAN+U is usually too narrow, so it needn't be nearer the real one than the gap without.", "r²SCAN+U can choose the wrong magnetic order, or give one to a crystal that really has none."], "caution": "The crystal's structure or ground state is in some doubt; see the notes after the results.", "structure": {"cell": {"a": 8.678}, "sites": [["Rb", "8c", 0.25, 0.25, 0.25], ["U", "4a", 0, 0, 0], ["Pu", "4b", 0.5, 0.5, 0.5], ["O", "24e", 0.2414, 0, 0]], "relaxed_in": "r²SCAN+U (U = 1 eV on uranium and 1 eV on Pu)", "starting_structure": "a calculated one from the Alexandria database"}, "values": {"filled_shells": {"Rb 4p": {"electrons_per_atom": 5.9, "centre_eV": -9.54, "lower_mark_eV": -9.7, "upper_mark_eV": -9.1}, "U 6d": {"electrons_per_atom": 1.8, "centre_eV": -3.56, "lower_mark_eV": -5.7, "upper_mark_eV": -2.6}, "U 5f": {"electrons_per_atom": 2.4, "centre_eV": -2.45, "lower_mark_eV": -3.2, "upper_mark_eV": -1.2}, "Pu 6d": {"electrons_per_atom": 1.4, "centre_eV": -3.28, "lower_mark_eV": -6.5, "upper_mark_eV": -1.9}, "Pu 5f": {"electrons_per_atom": 4.8, "centre_eV": -1.42, "lower_mark_eV": -3.1, "upper_mark_eV": -0.3}, "O 2p": {"electrons_per_atom": 4.7, "centre_eV": -2.46, "lower_mark_eV": -4.0, "upper_mark_eV": -1.1}}, "shares_within_0.3_eV_of_the_valence_band_top_percent": {"Pu 5f": 56, "O 2p": 36, "U 5f": 4, "the rest": 4}, "shares_within_0.3_eV_of_the_conduction_band_bottom_percent": {"U 5f": 67, "Pu 5f": 30, "O 2p": 2, "the rest": 1}, "shares_of_the_highest_filled_state_percent": {"Pu 5f": 55, "O 2p": 34, "U 5f": 6, "the rest": 5}, "shares_of_the_lowest_empty_state_percent": {"Pu 5f": 84, "U 5f": 12, "the rest": 3}, "other_spins_edge_below_the_valence_band_top_eV": 0.8, "other_spins_edge_above_the_conduction_band_bottom_eV": 0.22, "top_and_bottom_have_opposite_spins": false}, "ground_state": {"method": "r²SCAN+U", "program": "dft", "energy_above_hull_meV_per_atom": 55, "magnetic_order": "ferromagnetic"}, "notes_on_the_results": {"notes": ["The highest energy at which Rb 4p holds most of the states is −9.40 eV, and the next band begins 4.65 eV above that.", "The remaining notes are on the crystal's structure and ground state.", "The ground state's moments on plutonium are the spins alone, without the orbital moments that spin–orbit coupling brings. The real moments on plutonium, and their order, may be quite different, or they may vanish.", "An order of the f orbitals strains the crystal by up to 0.5% and shifts atoms by up to 0.01 Å, which is averaged out in the structure that is given.", "The electrons with a U may settle in several states, and this is the lowest that a search found in this cell."]}, "run_times": {"this_property": ["r²SCAN+U single point with density of states (10 atoms, 5×5×5 k-mesh, 11×11×11 k-mesh for the density of states, spin-polarised): 32 s on 16 vCPUs (Intel Xeon)."]}}